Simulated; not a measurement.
{"formula": "C14H12MnN2O4S", "space_group": "P-1", "property": "magnetic ground state among collinear orders", "method": {"name": "r²SCAN+rVV10", "program": "dft", "known_error": "On insulators without a U in our tests, it told rightly whether a magnet has a net moment or is an antiferromagnet in 124 of 135, missed measured ordered moments by 0.4 μB on average, and gave an order to 9 of 22 that really have none. Its competing phases and elements may have used one too. Put on one zero, their energies agreed within 0.13 meV per atom in nine of ten, but about one magnetic run in fifty ended in another state."}, "notes": ["The moments are spins alone, and a site's is that within a sphere whose radius is about 0.4 of its atom's shortest bond.", "Without a U, the gap in r²SCAN+rVV10 of a compound with moments on an open d shell can be several times too narrow."], "caution": "Some of these results are doubtful; see the notes after them.", "structure": {"cell": {"a": 7.804, "b": 8.997, "c": 10.309, "alpha": 73.81, "beta": 73.18, "gamma": 80.04}, "sites": [["N", "2i", 0.1256, 0.347, 0.1791], ["N", "2i", 0.2416, 0.6242, 0.1007], ["H", "2i", 0.0216, 0.1674, 0.3398], ["H", "2i", 0.0309, -0.005, 0.1842], ["H", "2i", 0.1272, 0.1055, 0.9234], ["H", "2i", 0.2314, 0.3658, 0.8339], ["H", "2i", 0.2543, 0.0018, 0.6981], ["H", "2i", 0.2911, 0.8092, 0.1589], ["H", "2i", 0.3643, 0.0474, 0.5158], ["H", "2i", 0.3492, 0.7812, 0.5865], ["H", "2i", 0.395, 0.5436, 0.7847], ["H", "2i", 0.4794, 0.9279, 0.9214], ["H", "2i", 0.4632, 0.2117, 0.2674], ["H", "2i", 0.4768, 0.3652, 0.4529], ["Mn", "2i", 0.0919, 0.5102, 0.3213], ["C", "2i", 0.0714, 0.1118, 0.1399], ["C", "2i", 0.0686, 0.2058, 0.2271], ["C", "2i", 0.128, 0.1715, -0.0035], ["C", "2i", 0.1666, 0.2283, 0.5825], ["C", "2i", 0.187, 0.3185, 0.9455], ["C", "2i", 0.1891, 0.4014, 0.0407], ["C", "2i", 0.2676, 0.5507, -0.0015], ["C", "2i", 0.2806, 0.6201, 0.4965], ["C", "2i", 0.3094, 0.0937, 0.6084], ["C", "2i", 0.3151, 0.7566, 0.0718], ["C", "2i", 0.3716, 0.6076, 0.8639], ["C", "2i", 0.4163, 0.7148, 0.5086], ["C", "2i", 0.4196, 0.8213, 0.9403], ["C", "2i", 0.4496, 0.7444, 0.835], ["O", "2i", 0.0517, 0.2606, 0.6875], ["O", "2i", 0.1763, 0.5593, 0.6102], ["O", "2i", 0.178, 0.2991, 0.4567], ["O", "2i", 0.2847, 0.6077, 0.3772], ["S", "2i", 0.4865, 0.1571, 0.6566]], "relaxed_in": "r²SCAN+rVV10", "starting_structure": "a measured one from the Crystallography Open Database"}, "values": {"magnetic_order": "antiferromagnetic", "kind_of_order_is_decided_in_this_method": true, "net_moment_μB_per_formula_unit": 0.0, "site_moments_μB": {"Mn": [4.16, -4.16]}, "list_of_orders": [{"order": "spins opposed in all of the Mn–Mn pairs at 3.54 Å, all at 7.21 Å, all at 7.76 Å and all at 9.00 Å", "energy_meV_per_magnetic_atom": -14.3}, {"order": "the ground state's order (spins opposed in all of the Mn–Mn pairs at 3.54 Å, all at 7.21 Å, all at 7.76 Å and none at 9.00 Å)", "energy_meV_per_magnetic_atom": -14.3}, {"order": "spins opposed in all of the Mn–Mn pairs at 3.54 Å, none at 7.21 Å, all at 7.76 Å and none at 9.00 Å", "energy_meV_per_magnetic_atom": -14.3}, {"order": "spins opposed in all of the Mn–Mn pairs at 3.54 Å, none at 7.21 Å, all at 7.76 Å and all at 9.00 Å", "energy_meV_per_magnetic_atom": -14.3}, {"order": "parallel spins", "energy_meV_per_magnetic_atom": 0}]}, "ground_state": {"method": "r²SCAN+rVV10", "program": "dft", "energy_above_hull_meV_per_atom": 197}, "notes_on_the_results": {"notes": ["By their coarse meshes of k-points, the list's energies can be several meV off.", "Its volume ends 5% smaller than in the measured structure from which it began. The calculation leaves out thermal and zero-point expansion.", "Spins are opposed in all of the Mn–Mn pairs at 3.51 Å. The spins form alternating (001) layers, 3.4 to 6.2 Å apart.", "This is the lowest state found from 16 collinear starts. The list's distances and energies, per Mn, are from rougher runs with fewer k-points, on the structure relaxed from parallel spins. With the two compared states relaxed and with the full k-points, this state lies 15.1 meV per Mn below parallel spins. The list leaves out further states, from −14.2 up."]}}